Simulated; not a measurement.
{"formula": "Cu2CmO4", "space_group": "I4_1/a", "property": "magnetic ground state among collinear orders", "method": {"name": "r²SCAN+U (U = 3 eV on Cu)", "program": "dft", "known_error": "It can choose the wrong order, or give one to a crystal that really has none, and on three antiferromagnets of divalent Cu in our tests, r²SCAN with a U made the strongest coupling 1.3 to 1.9 times the measured one."}, "notes": ["The moments are spins alone, and a site's is that within a sphere whose radius is about 0.4 of its atom's shortest bond.", "The values with spin–orbit coupling rest on a further run, with no atom moved and the spins started along c. All the others leave it out.", "Nearly all the compounds of Cm from which the hull is built are copies of like elements' compounds, so a missing competing phase is likelier than usual.", "The ground state's two gaps alone don't show whether spin–orbit coupling has inverted the bands.", "In our tests on ten oxides and oxychlorides of divalent Cu, the gap in r²SCAN with a U missed measured ones by 0.4 eV on average, and was from 1.0 too narrow to 0.4 too wide.", "With spin–orbit coupling a gap in r²SCAN+U is usually too narrow, unless the bands are inverted, so it needn't be nearer the real one than the gap without."], "caution": "Some of these results are doubtful; see the notes after them.", "values": {"magnetic_order": "antiferromagnetic", "kind_of_order_is_decided_in_this_method": false, "net_moment_μB_per_formula_unit": 0.0, "site_moments_μB": {"Cu": [0.64, -0.64, 0.0], "Cm": [6.44, -6.44], "O": [0.07, -0.07]}, "with_spin_orbit": {"sizes_of_spin_moments_μB": {"Cu": {"from": 0.01, "to": 0.63}, "Cm": 6.23}}, "without_it_on_the_same_k_points": {"sizes_of_spin_moments_μB": {"Cu": {"from": 0.01, "to": 0.64}, "Cm": 6.44}}, "list_of_orders_from_another_structure_or_filling": [{"order": "spins opposed in none of the Cu–Cu pairs at 2.88 Å, none at 3.16 Å, half of the Cm–Cu pairs at 3.44 Å and all of the Cm–Cm pairs at 3.76 Å", "energy_meV_per_magnetic_atom": -3.7}, {"order": "parallel spins (0.5 μB on Cu)", "energy_meV_per_magnetic_atom": 0}, {"order": "Cm opposed to Cu (spins opposed in none of the Cu–Cu pairs at 2.88 Å, none at 3.16 Å, all of the Cm–Cu pairs at 3.44 Å and none of the Cm–Cm pairs at 3.76 Å)", "energy_meV_per_magnetic_atom": 7.6}, {"order": "the ground state's order (spins opposed in all of the Cu–Cu pairs at 2.88 Å, half of the Cm–Cu pairs at 3.44 Å and all of the Cm–Cm pairs at 3.76 Å)", "energy_meV_per_magnetic_atom": 10.6}]}, "structure": {"origin_choice": 2, "cell": {"a": 5.76, "c": 9.676}, "sites": [["Cu", "8c", 0, 0, 0], ["Cm", "4b", 0, 0.25, 0.625], ["O", "16f", 0.1436, 0.0341, 0.8237]], "relaxed_in": "r²SCAN+U (U = 3 eV on Cu)", "starting_structure": "a guess, made by putting other elements into another crystal's structure, with its cell estimated from like compounds, by learned potentials and a fit to DFT's volumes"}, "ground_state": {"method": "r²SCAN+U", "program": "dft", "energy_above_hull_meV_per_atom": 0}, "notes_on_the_results": {"notes": ["By their coarse meshes of k-points, the list's energies can be several meV off.", "The runs in the list of orders had another structure, spin state or filling of the orbitals than the ground state, so their energies don't measure the coupling of its spins.", "The magnetic order is undecided, since the runs disagree on how the lowest states rank. One of them has a net moment of 6.0 μB per formula unit, and the values are for another. Spins are opposed in all of the Cu–Cu pairs at 2.88 Å and in half of the Cm–Cu pairs at 3.44 Å. The spins form (110) layers 1.0 Å apart, two up and two down.", "This is the lowest state found from 14 collinear starts. The list's distances and energies, per magnetic atom, are from rougher runs with fewer k-points, on the structure to which parallel spins first relaxed. The comparison of the orders puts this state 12.0 meV per magnetic atom below parallel spins. The order that is lowest in the list ends 36 meV per magnetic atom above this one. It seems to lack the change of structure that this one has. So that difference may be no coupling of the spins, and the pattern of the opposed spins is in doubt. The comparison of the orders leaves out another run of the search, which is ferrimagnetic, with a net 1.0 μB per formula unit, and lies 0.3 meV per magnetic atom above this state. The list leaves out further states, from +11.2 up. In the list, the states at −3.7, 0 and +7.6 are metals. The atoms that count as magnetic here are half of the Cu and all of the Cm.", "Parallel spins gain 28 meV per magnetic atom in a state that another run of the search reached, and that their final run lacks. The comparison of the orders is with that run. So the difference isn't counted as a coupling of the spins, and parallel ones may lie lower still.", "In its magnetic order, a distortion strains the crystal by up to 2.1% and shifts atoms by up to 0.06 Å, which is averaged out in the structure that is given. Before that averaging, half of Cu has 4 O (2 at 1.84 and 2 at 1.86 Å) and half has 4 O (2 at 1.93 and 2 at 1.96 Å).", "The electrons with a U may settle in several states, and this is the lowest that a search found in this cell."]}}